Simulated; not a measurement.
{"series": "the O 1s line of O that is bonded to two Hf and one Ta at an interface, from that of the monoclinic HfO₂(001) there, by the stack", "what_changes": "the stack, and the atom's own place and strain", "about": "These values are gathered from the members' own records, and the series may have further members that aren't given here. A pair of members is compared in the methods that have both. The methods disagree on it if two put it in opposite orders, each by more than any stated margin, and it's otherwise too close to tell if one is within that margin. Signs are counted likewise. A percentage is null where the mean size is within the margin. Agreement between methods doesn't show that they're right.", "quantities": [{"quantity": "its shift, in eV", "methods_and_checks": ["XPS binding energies by ΔSCF in VASP 6.6.1, with plane waves to 420 eV and PAW potentials, in the meta-GGA r²SCAN, the meta-GGA LAK and the GGA PBEsol, each self-consistent. A binding energy is the total energy with one core electron taken from one atom, less the ground state's, with the atoms held. The valence electrons relax about the hole. The hole is spherical and has no spin, and the other core electrons are frozen, so there are no multiplets, spin–orbit splittings, satellites or widths. The structures were relaxed beforehand in our DFT code's r²SCAN. The runs have the one k-point (¼, ¼, 0), 0.2 eV of Gaussian smearing and no spin. The electron goes to the Fermi level, so the cell stays neutral. The hole's periodic images are removed by this study's own model of a Gaussian charge between grounded plates, with the oxide's calculated optical permittivity. The metal's electrons screen the hole, partly on its own atom, whose gain is counted in the bands within about 1 eV of the Fermi level. Holes are made only in the metal and within about 5.5 Å of it, since in so small a cell a further one and its images can pull the oxide's conduction band down to the Fermi level. Each binding energy is calculated as a difference from the same line in a gas, and put on an absolute scale by the measured O 1s at 539.9 eV in H₂O (as given in Huang, J. Chem. Theory Comput., 20, 7990, 2024). A shift uses no measured value. Against measurements, this study's HSE06 values (r²SCAN's at metals) were off on average by 0.32 eV (28.4%) in 55 shifts of atoms at interfaces or defects (with the right sign in 50 of the 51 of 0.3 eV or more), 0.33 eV (12.1%) in 16 shifts between layers (with the right sign in 16 of the 16 of 0.3 eV or more) and 0.42 eV (42% of a typical shift of 1 eV) in 38 lines counted from another element's or from a metal's Fermi level. Our marks are 25% with nine right signs in ten for each of the first two groups, and 0.5 eV for the third. By those, the first misses. Without GeO₂'s values, whose miss led us to change Ge's PAW file, the first group was 0.29 eV (26.6%) off, and the first misses. 49 more measured values have no calculated one. A measured peak's assignment to a bonding is itself often inferred, and some were measured on another shell, as Ga's and Ge's 3d. Of the shifts in the first two groups, O's 12 were 0.50 eV (32.1%) off. As a test of the frozen core, HSE06's shifts between gas molecules were set against all-electron ΔSCF in PySCF: O 1s was, on average over 15 shifts, 0.02 eV (1%) off. Each value is one atom's, in one small model, and atoms of one bonding differ by a few tenths of an eV in a glass. The core is frozen but for the hole."], "members": [{"member": "O303 in a stack of monoclinic HfO₂(001) between TaC(001) electrodes, 2.1 Å into the monoclinic HfO₂(001) from the electrode's outer plane at interface 2", "note": "The electrode has drawn O outwards, so that the oxide's outer layers are rebuilt and have O vacancies of their own. At a gate the oxide's mean line has the screening of up to three holes, which the metal screens unevenly, so it's uncertain by a few tenths of an eV.", "r²SCAN": -0.76, "LAK": -0.79, "PBEsol": -0.66}, {"member": "O309 in a stack of monoclinic HfO₂(001) between TaN(001) electrodes, 2.0 Å into the monoclinic HfO₂(001) from the electrode's outer plane at interface 2", "note": "The electrode has drawn O outwards, so that the oxide's outer layers are rebuilt and have O vacancies of their own. At a gate the oxide's mean line has the screening of up to three holes, which the metal screens unevenly, so it's uncertain by a few tenths of an eV.", "r²SCAN": -0.31, "LAK": -0.31, "PBEsol": -0.26}], "agreement": {"margin": 0.1, "all methods": {"on_each_member's_sign": {"agree": 2, "disagree": 0}, "on_each_pair's_order": {"agree": 1, "disagree": 0}}, "LAK against r²SCAN": {"on_each_member's_sign": {"agree": 2, "disagree": 0}, "on_each_pair's_order": {"agree": 1, "disagree": 0}, "mean_difference": -0.015, "mean_absolute_difference_as_percent_of_the_mean_size": 2.8, "mean_absolute_difference_in_changes_between_members_as_percent_of_their_mean_size": 6.7}, "PBEsol against r²SCAN": {"on_each_member's_sign": {"agree": 2, "disagree": 0}, "on_each_pair's_order": {"agree": 1, "disagree": 0}, "mean_difference": 0.075, "mean_absolute_difference_as_percent_of_the_mean_size": 14.0, "mean_absolute_difference_in_changes_between_members_as_percent_of_their_mean_size": 11.1}}}]}